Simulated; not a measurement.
{"formula": "La2Pd4PtGe3", "space_group": "P-4m2", "property": "electric field gradients and quadrupole couplings", "method": {"name": "r²SCAN", "program": "our DFT code", "known_error": "These runs use's own PAW data, which differ from the ground state's."}, "notes": ["The gradients are for atoms at rest. Vzz is the tensor's principal value of largest size. A coupling is the size of eQVzz/h, for the isotope's tabulated quadrupole moment Q (Stone, IAEA, INDC(NDS)-0833, 2021). A site's number counts its element's sites in the structure's order.", "Spin–orbit coupling is left out, which can move the gradients at and beside Pt. In our tests it moved some heavy elements' by next to nothing, and Bi's in Bi₂Se₃ by over half.", "We haven't compared a gradient at Pt with measurement, so the known error doesn't cover it."], "caution": "Some of these results are doubtful; see the notes after them.", "values": {"sites": {"La": {"Vzz_1e21_V_per_m2": 1.97, "asymmetry": 0.6, "isotope": "139La", "quadrupole_coupling_size_MHz": 9.83, "highest_NQR_line_MHz": 2.03}, "Pd1": {"Vzz_1e21_V_per_m2": 2.29, "asymmetry": 0.0, "isotope": "105Pd", "quadrupole_coupling_size_MHz": 36.6, "highest_NQR_line_MHz": 11.0}, "Pd2": {"Vzz_1e21_V_per_m2": 2.52, "asymmetry": 0.0, "isotope": "105Pd", "quadrupole_coupling_size_MHz": 40.2, "highest_NQR_line_MHz": 12.1}, "Pd3": {"Vzz_1e21_V_per_m2": -4.26, "asymmetry": 0.26, "isotope": "105Pd", "quadrupole_coupling_size_MHz": 68.0, "highest_NQR_line_MHz": 20.1}, "Pt": {"Vzz_1e21_V_per_m2": 5.75, "asymmetry": 0.0, "Vzz_axis": "along c"}, "Ge1": {"Vzz_1e21_V_per_m2": -9.1, "asymmetry": 0.0, "isotope": "73Ge", "quadrupole_coupling_size_MHz": 43.1, "highest_NQR_line_MHz": 7.18}, "Ge2": {"Vzz_1e21_V_per_m2": -2.2, "asymmetry": 0.27, "isotope": "73Ge", "quadrupole_coupling_size_MHz": 10.4, "highest_NQR_line_MHz": 1.73}}}, "structure": {"cell": {"a": 4.293, "c": 10.617}, "sites": [["La", "2g", 0, 0.5, 0.2639], ["Pd", "1a", 0, 0, 0], ["Pd", "1b", 0.5, 0.5, 0], ["Pd", "2g", 0, 0.5, 0.6489], ["Pt", "1c", 0.5, 0.5, 0.5], ["Ge", "1d", 0, 0, 0.5], ["Ge", "2g", 0, 0.5, 0.878]], "relaxed_in": "r²SCAN", "starting_structure": "a calculated one from the Alexandria database"}, "ground_state": {"method": "r²SCAN", "program": "our DFT code", "energy_above_hull_meV_per_atom": 91, "magnetic_order": "none"}, "notes_on_the_results": {"notes": ["By Löwdin's projections in our DFT code, Pt's d orbitals hold 9.08 electrons, and dxy + dx²−y² − (dxz + dyz)/2 − dz² is −0.02, with z along the axis of Vzz. These counts move charge from anions to cations, so they compare only between sites with like neighbours, and to about 0.03 electron. A positive imbalance makes Vzz more positive, but uneven p orbitals, which aren't counted, often outweigh it.", "The gradient at Pd1, Pd2, Pd3 and Pt is what is left of large parts that cancel. In our repeats of gradients over 0.3 × 10²¹ V/m² that passed our other checks, our DFT code's and VASP's sizes differed by over a quarter at 3 of 36 sites of Pd.", "At La, Pd1, Pd2, Pd3, Ge1 and Ge2, a coarser mesh of k-points may change the gradient by up to a quarter, or by 0.04 × 10²¹ V/m² where it is small."]}, "run_times": {"this_property": ["Our DFT code, r²SCAN single point with electric field gradients (10 atoms, 1,960 k-points): 2.9 min on 4 vCPUs (Intel Xeon).", "Our DFT code, r²SCAN single point with electric field gradients on a coarser k-mesh as a check (10 atoms, 968 k-points): 74 s on 4 vCPUs (Intel Xeon).", "Our DFT code, r²SCAN single point (10 atoms, 432 k-points): 28 s on 4 vCPUs (AMD EPYC).", "Together these used 19 vCPU-minutes."]}}